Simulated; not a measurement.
{"material": "amorphous Ga₀.₉Si₀.₁O₁.₁₃N₀.₂₈ on GaN", "family": "amorphous insulators on GaN and silicon carbide", "design": {"channel": "GaN", "host": "Ga", "guest": "Si", "share": 0.1, "nitrogen": 0.2}, "what": "one periodic stack of amorphous Ga₀.₉Si₀.₁O₁.₁₃N₀.₂₈ and GaN(0001), with two interfaces", "formula": "Ga172H18N138O72Si6", "method": "Quenched from the melt with the learned potential PET-MAD, and partly relaxed in r²SCAN with the channel's inner planes held. The barriers use this stack's line-up, HSE06 edges for the channel, and dielectric-dependent PBE0 edges for the vibrating glass. The channel is two mirrored halves, whose backs are capped with hydrogen and face each other across a gap.", "check_against_measurements": {"summary": "Barriers for holes were compared with 18 photoemission values from three groups, mostly of simple oxides on GaN. A change of insulator within one group's values was 0.63 eV off, against 1.03 eV for predicting no change, but among the metal oxides alone it was hardly better than predicting no change. Barriers for electrons failed the same check (1.6 eV off, no better than no change), and oxynitrides, the interface's own dipole and the other properties are unchecked.", "properties": {"barrier for holes": {"bar": "missed, with an error in a change of 0.63 eV, where 0.5 was allowed and predicting no change gives 1.03", "least_change_taken_as_resolved": "0.65 eV"}}, "failed": {"barrier for electrons": "an error in a change of 1.63 eV, against a bar of 0.50 and 1.60 for predicting no change"}}, "caveats": ["By our own rule, a cell is partly crystallised if its cations' strongest Bragg peak is over half a perfect crystal's. Glassy ones have 0.15 to 0.4 of it, and some lie between.", "The hybrid's gaps of these glasses can miss those of real films by about 2 eV either way. Silica's is 9.9 eV against a measured 8.9 (Afanas'ev and Stesmans, 2000), and MgO's barriers on GaN are 2.3 eV for holes and 0.1 for electrons, against a measured 1.2 and 2.8 (Supardan and colleagues, 2019)."], "caution": "Some of these results are doubtful; see the notes after them.", "against_photoemission": "This very pair wasn't compared. In the check's Ga₂O₃ on GaN, the insulator's conduction edge over the channel's valence edge is 0.38 eV below one group's measured value, and the barrier for holes is within 0.1 eV of one group's measured value. Nitrogen moves the valence edge, and this design may miss by another amount.", "quench_ps": 13.8, "partly_crystallised": false, "strongest_bragg_peak_of_the_cations": 0.252, "barriers_ev": {"electrons": 0.69, "holes": 0.119}, "r2scan_gap_at_one_k_point_ev": 1.14, "largest_force_left_ev_angstrom": 0.109, "structure_from_learned_potential": {"lattice_angstrom": [[9.567, 5.524, 0.0], [-9.567, 5.524, 0.0], [0.0, 0.0, 49.429]], "sites_fractional": [["Ga", 0.0122, 0.5091, 0.5703], ["Ga", 0.173, 0.836, 0.5674], ["Ga", 0.0051, 0.0047, 0.5681], ["Ga", 0.1701, 0.3349, 0.5675], ["Ga", 0.3383, 0.6677, 0.5629], ["Ga", 0.3375, 0.1718, 0.5667], ["Ga", 0.5038, 0.5038, 0.5664], ["Ga", 0.6705, 0.8414, 0.5692], ["Ga", 0.504, 0.0045, 0.5666], ["Ga", 0.6671, 0.3349, 0.5651], ["Ga", 0.8344, 0.6678, 0.5704], ["Ga", 0.8381, 0.1711, 0.5636], ["N", 0.1684, 0.6689, 0.5532], ["N", 0.3368, 0.0054, 0.5547], ["N", 0.1704, 0.1684, 0.5544], ["N", 0.3365, 0.4978, 0.5535], ["N", 0.5064, 0.8393, 0.5538], ["N", 0.5024, 0.3363, 0.5532], ["N", 0.6718, 0.6733, 0.5557], ["N", 0.8386, 0.0016, 0.554], ["N", 0.6692, 0.1709, 0.553], ["N", 0.8401, 0.5035, 0.557], ["N", 0.0022, 0.8342, 0.5566], ["N", 0.0072, 0.3431, 0.5547], ["Ga", 0.1656, 0.6664, 0.5145], ["Ga", 0.3337, 0.0006, 0.5151], ["Ga", 0.1668, 0.1666, 0.515], ["Ga", 0.3336, 0.4986, 0.5144], ["Ga", 0.5022, 0.835, 0.5146], ["Ga", 0.4997, 0.3335, 0.5143], ["Ga", 0.668, 0.6682, 0.5158], ["Ga", 0.8338, 0.999, 0.5149], ["Ga", 0.6664, 0.1669, 0.5141], ["Ga", 0.8355, 0.5014, 0.5159], ["Ga", 0.9999, 0.8332, 0.516], ["Ga", 0.002, 0.3362, 0.5151], ["N", 0.0, 0.5, 0.5021], ["N", 0.1667, 0.8333, 0.5021], ["N", 0.0, 0.0, 0.5021], ["N", 0.1667, 0.3333, 0.5021], ["N", 0.3333, 0.6667, 0.5021], ["N", 0.3333, 0.1667, 0.5021], ["N", 0.5, 0.5, 0.5021], ["N", 0.6667, 0.8333, 0.5021], ["N", 0.5, 0.0, 0.5021], ["N", 0.6667, 0.3333, 0.5021], ["N", 0.8333, 0.6667, 0.5021], ["N", 0.8333, 0.1667, 0.5021], ["Ga", 0.0, 0.5, 0.4625], ["Ga", 0.1667, 0.8333, 0.4625], ["Ga", 0.0, 0.0, 0.4625], ["Ga", 0.1667, 0.3333, 0.4625], ["Ga", 0.3333, 0.6667, 0.4625], ["Ga", 0.3333, 0.1667, 0.4625], ["Ga", 0.5, 0.5, 0.4625], ["Ga", 0.6667, 0.8333, 0.4625], ["Ga", 0.5, 0.0, 0.4625], ["Ga", 0.6667, 0.3333, 0.4625], ["Ga", 0.8333, 0.6667, 0.4625], ["Ga", 0.8333, 0.1667, 0.4625], ["N", 0.1667, 0.6667, 0.4496], ["N", 0.3333, 1.0, 0.4496], ["N", 0.1667, 0.1667, 0.4496], ["N", 0.3333, 0.5, 0.4496], ["N", 0.5, 0.8333, 0.4496], ["N", 0.5, 0.3333, 0.4496], ["N", 0.6667, 0.6667, 0.4496], ["N", 0.8333, 1.0, 0.4496], ["N", 0.6667, 0.1667, 0.4496], ["N", 0.8333, 0.5, 0.4496], ["N", 0.0, 0.8333, 0.4496], ["N", 1.0, 0.3333, 0.4496], ["Ga", 0.1667, 0.6667, 0.41], ["Ga", 0.3333, 1.0, 0.41], ["Ga", 0.1667, 0.1667, 0.41], ["Ga", 0.3333, 0.5, 0.41], ["Ga", 0.5, 0.8333, 0.41], ["Ga", 0.5, 0.3333, 0.41], ["Ga", 0.6667, 0.6667, 0.41], ["Ga", 0.8333, 1.0, 0.41], ["Ga", 0.6667, 0.1667, 0.41], ["Ga", 0.8333, 0.5, 0.41], ["Ga", 0.0, 0.8333, 0.41], ["Ga", 1.0, 0.3333, 0.41], ["N", 0.0, 0.5, 0.3971], ["N", 0.1667, 0.8333, 0.3971], ["N", 0.0, 0.0, 0.3971], ["N", 0.1667, 0.3333, 0.3971], ["N", 0.3333, 0.6667, 0.3971], ["N", 0.3333, 0.1667, 0.3971], ["N", 0.5, 0.5, 0.3971], ["N", 0.6667, 0.8333, 0.3971], ["N", 0.5, 0.0, 0.3971], ["N", 0.6667, 0.3333, 0.3971], ["N", 0.8333, 0.6667, 0.3971], ["N", 0.8333, 0.1667, 0.3971], ["Ga", 0.0, 0.5, 0.3575], ["Ga", 0.1667, 0.8333, 0.3575], ["Ga", 0.0, 0.0, 0.3575], ["Ga", 0.1667, 0.3333, 0.3575], ["Ga", 0.3333, 0.6667, 0.3575], ["Ga", 0.3333, 0.1667, 0.3575], ["Ga", 0.5, 0.5, 0.3575], ["Ga", 0.6667, 0.8333, 0.3575], ["Ga", 0.5, 0.0, 0.3575], ["Ga", 0.6667, 0.3333, 0.3575], ["Ga", 0.8333, 0.6667, 0.3575], ["Ga", 0.8333, 0.1667, 0.3575], ["N", 0.1667, 0.6667, 0.3445], ["N", 0.3333, 1.0, 0.3445], ["N", 0.1667, 0.1667, 0.3445], ["N", 0.3333, 0.5, 0.3445], ["N", 0.5, 0.8333, 0.3445], ["N", 0.5, 0.3333, 0.3445], ["N", 0.6667, 0.6667, 0.3445], ["N", 0.8333, 1.0, 0.3445], ["N", 0.6667, 0.1667, 0.3445], ["N", 0.8333, 0.5, 0.3445], ["N", 0.0, 0.8333, 0.3445], ["N", 1.0, 0.3333, 0.3445], ["H", 0.3333, 1.0, 0.3239], ["H", 0.1667, 0.1667, 0.3239], ["H", 0.3333, 0.5, 0.3239], ["H", 0.5, 0.8333, 0.3239], ["H", 0.6667, 0.6667, 0.3239], ["H", 0.6667, 0.1667, 0.3239], ["H", 0.8333, 0.5, 0.3239], ["H", 0.0, 0.8333, 0.3239], ["H", 1.0, 0.3333, 0.3239], ["Ga", 0.0018, 0.4989, 0.0026], ["Ga", 0.1674, 0.8285, 0.9975], ["Ga", 0.0044, 0.0012, 0.9988], ["Ga", 0.1736, 0.3349, 0.0035], ["Ga", 0.3365, 0.665, 0.0015], ["Ga", 0.3333, 0.1604, 0.9977], ["Ga", 0.5064, 0.4996, 0.0019], ["Ga", 0.6662, 0.8312, 0.997], ["Ga", 0.5064, 0.0036, 0.9999], ["Ga", 0.671, 0.334, 0.0003], ["Ga", 0.8323, 0.6671, 0.0], ["Ga", 0.8361, 0.1629, 0.9999], ["N", 0.1695, 0.666, 0.0131], ["N", 0.334, 0.9962, 0.0121], ["N", 0.171, 0.1651, 0.0126], ["N", 0.3395, 0.5007, 0.0146], ["N", 0.5041, 0.8348, 0.0126], ["N", 0.4998, 0.3271, 0.0121], ["N", 0.6693, 0.6704, 0.0132], ["N", 0.834, 0.9951, 0.012], ["N", 0.6725, 0.1686, 0.0134], ["N", 0.835, 0.5021, 0.0136], ["N", 0.0027, 0.833, 0.0115], ["N", 0.0021, 0.3303, 0.0137], ["Ga", 0.1675, 0.6677, 0.0526], ["Ga", 0.3333, 0.9993, 0.0517], ["Ga", 0.1675, 0.1654, 0.0524], ["Ga", 0.3345, 0.5007, 0.0535], ["Ga", 0.5017, 0.8342, 0.0522], ["Ga", 0.4994, 0.3314, 0.0522], ["Ga", 0.6675, 0.6684, 0.0525], ["Ga", 0.833, 0.9987, 0.0518], ["Ga", 0.6674, 0.1668, 0.0526], ["Ga", 0.833, 0.5004, 0.0529], ["Ga", 0.0008, 0.8334, 0.0517], ["Ga", 0.9994, 0.3323, 0.0531], ["N", 0.0, 0.5, 0.0655], ["N", 0.1667, 0.8333, 0.0655], ["N", 0.0, 0.0, 0.0655], ["N", 0.1667, 0.3333, 0.0655], ["N", 0.3333, 0.6667, 0.0655], ["N", 0.3333, 0.1667, 0.0655], ["N", 0.5, 0.5, 0.0655], ["N", 0.6667, 0.8333, 0.0655], ["N", 0.5, 0.0, 0.0655], ["N", 0.6667, 0.3333, 0.0655], ["N", 0.8333, 0.6667, 0.0655], ["N", 0.8333, 0.1667, 0.0655], ["Ga", 0.0, 0.5, 0.1051], ["Ga", 0.1667, 0.8333, 0.1051], ["Ga", 0.0, 0.0, 0.1051], ["Ga", 0.1667, 0.3333, 0.1051], ["Ga", 0.3333, 0.6667, 0.1051], ["Ga", 0.3333, 0.1667, 0.1051], ["Ga", 0.5, 0.5, 0.1051], ["Ga", 0.6667, 0.8333, 0.1051], ["Ga", 0.5, 0.0, 0.1051], ["Ga", 0.6667, 0.3333, 0.1051], ["Ga", 0.8333, 0.6667, 0.1051], ["Ga", 0.8333, 0.1667, 0.1051], ["N", 0.1667, 0.6667, 0.118], ["N", 0.3333, 1.0, 0.118], ["N", 0.1667, 0.1667, 0.118], ["N", 0.3333, 0.5, 0.118], ["N", 0.5, 0.8333, 0.118], ["N", 0.5, 0.3333, 0.118], ["N", 0.6667, 0.6667, 0.118], ["N", 0.8333, 1.0, 0.118], ["N", 0.6667, 0.1667, 0.118], ["N", 0.8333, 0.5, 0.118], ["N", 0.0, 0.8333, 0.118], ["N", 1.0, 0.3333, 0.118], ["Ga", 0.1667, 0.6667, 0.1576], ["Ga", 0.3333, 1.0, 0.1576], ["Ga", 0.1667, 0.1667, 0.1576], ["Ga", 0.3333, 0.5, 0.1576], ["Ga", 0.5, 0.8333, 0.1576], ["Ga", 0.5, 0.3333, 0.1576], ["Ga", 0.6667, 0.6667, 0.1576], ["Ga", 0.8333, 1.0, 0.1576], ["Ga", 0.6667, 0.1667, 0.1576], ["Ga", 0.8333, 0.5, 0.1576], ["Ga", 0.0, 0.8333, 0.1576], ["Ga", 1.0, 0.3333, 0.1576], ["N", 0.0, 0.5, 0.1706], ["N", 0.1667, 0.8333, 0.1706], ["N", 0.0, 0.0, 0.1706], ["N", 0.1667, 0.3333, 0.1706], ["N", 0.3333, 0.6667, 0.1706], ["N", 0.3333, 0.1667, 0.1706], ["N", 0.5, 0.5, 0.1706], ["N", 0.6667, 0.8333, 0.1706], ["N", 0.5, 0.0, 0.1706], ["N", 0.6667, 0.3333, 0.1706], ["N", 0.8333, 0.6667, 0.1706], ["N", 0.8333, 0.1667, 0.1706], ["Ga", 0.0, 0.5, 0.2102], ["Ga", 0.1667, 0.8333, 0.2102], ["Ga", 0.0, 0.0, 0.2102], ["Ga", 0.1667, 0.3333, 0.2102], ["Ga", 0.3333, 0.6667, 0.2102], ["Ga", 0.3333, 0.1667, 0.2102], ["Ga", 0.5, 0.5, 0.2102], ["Ga", 0.6667, 0.8333, 0.2102], ["Ga", 0.5, 0.0, 0.2102], ["Ga", 0.6667, 0.3333, 0.2102], ["Ga", 0.8333, 0.6667, 0.2102], ["Ga", 0.8333, 0.1667, 0.2102], ["N", 0.1667, 0.6667, 0.2231], ["N", 0.3333, 1.0, 0.2231], ["N", 0.1667, 0.1667, 0.2231], ["N", 0.3333, 0.5, 0.2231], ["N", 0.5, 0.8333, 0.2231], ["N", 0.5, 0.3333, 0.2231], ["N", 0.6667, 0.6667, 0.2231], ["N", 0.8333, 1.0, 0.2231], ["N", 0.6667, 0.1667, 0.2231], ["N", 0.8333, 0.5, 0.2231], ["N", 0.0, 0.8333, 0.2231], ["N", 1.0, 0.3333, 0.2231], ["H", 0.3333, 1.0, 0.2438], ["H", 0.1667, 0.1667, 0.2438], ["H", 0.3333, 0.5, 0.2438], ["H", 0.5, 0.8333, 0.2438], ["H", 0.6667, 0.6667, 0.2438], ["H", 0.6667, 0.1667, 0.2438], ["H", 0.8333, 0.5, 0.2438], ["H", 0.0, 0.8333, 0.2438], ["H", 1.0, 0.3333, 0.2438], ["O", 0.7971, 0.4444, 0.8641], ["Ga", 0.6165, 0.5238, 0.6673], ["Ga", 0.9321, 0.8681, 0.8986], ["Ga", 0.5364, 0.8973, 0.6265], ["Ga", 0.3961, 0.6276, 0.7191], ["O", 0.8379, 0.804, 0.7049], ["O", 0.7257, 0.2679, 0.6889], ["Ga", 0.835, 0.1946, 0.6702], ["O", 0.1435, 0.7924, 0.7519], ["Ga", 0.9431, 0.422, 0.8449], ["O", 0.4515, 0.8526, 0.8262], ["O", 0.5822, 0.7461, 0.7097], ["Ga", 0.7147, 0.7268, 0.6267], ["Ga", 0.8997, 0.3775, 0.901], ["O", 0.1765, 0.8269, 0.9602], ["N", 0.1107, 0.5921, 0.836], ["Si", 0.2761, 0.8481, 0.7727], ["O", 0.802, 0.6385, 0.9627], ["Ga", 0.4834, 0.8302, 0.9472], ["O", 0.8054, 0.3604, 0.8177], ["Ga", 0.6488, 0.3636, 0.8352], ["O", 0.3096, 0.122, 0.9599], ["Ga", 0.3599, 0.478, 0.7756], ["N", 0.3503, 0.7727, 0.643], ["Ga", 0.8445, 0.5075, 0.949], ["O", 0.7288, 0.6275, 0.754], ["N", 0.4017, 0.5465, 0.8127], ["N", 0.8271, 0.5879, 0.664], ["N", 0.8481, 0.1654, 0.9605], ["O", 0.1522, 0.3121, 0.6044], ["Ga", 0.1875, 0.3129, 0.6779], ["Ga", 0.0149, 0.3355, 0.9527], ["Si", 0.0505, 0.3161, 0.7539], ["O", 0.5772, 0.3994, 0.8983], ["O", 0.658, 0.0988, 0.7311], ["O", 0.8425, 0.3478, 0.6384], ["N", 0.9226, 0.7596, 0.8659], ["O", 0.0133, 0.0268, 0.6059], ["Ga", 0.0401, 0.6191, 0.803], ["N", 0.2147, 0.1754, 0.662], ["Ga", 0.1703, 0.1723, 0.6252], ["O", 0.1028, 0.4746, 0.7392], ["O", 0.4138, 0.8886, 0.7553], ["N", 0.6632, 0.83, 0.9557], ["Ga", 0.0297, 0.6059, 0.7458], ["O", 0.2331, 0.9444, 0.8494], ["O", 0.6796, 0.0592, 0.6456], ["Ga", 0.5983, 0.9839, 0.762], ["Si", 0.6411, 0.4709, 0.7665], ["O", 0.0088, 0.1965, 0.7306], ["Ga", 0.0551, 0.3739, 0.6278], ["O", 0.6266, 0.1033, 0.7905], ["O", 0.5299, 0.0282, 0.6035], ["Ga", 0.9489, 0.7866, 0.6768], ["Ga", 0.7112, 0.7588, 0.736], ["Ga", 0.2725, 0.063, 0.6808], ["O", 0.97, 0.3212, 0.8707], ["O", 0.9903, 0.4842, 0.9652], ["N", 0.7248, 0.2273, 0.9105], ["O", 0.2288, 0.6995, 0.7893], ["O", 0.3332, 0.6601, 0.5992], ["Ga", 0.4449, 0.3564, 0.7196], ["O", 0.0171, 0.9774, 0.8265], ["O", 0.0064, 0.0214, 0.9613], ["Si", 0.9099, 0.8136, 0.8326], ["O", 0.9305, 0.5217, 0.7753], ["O", 0.4731, 0.4052, 0.7564], ["Ga", 0.0919, 0.7428, 0.8545], ["N", 0.1434, 0.8677, 0.6776], ["N", 0.0586, 0.5475, 0.6128], ["Ga", 0.1249, 0.314, 0.89], ["O", 0.3481, 0.2093, 0.6055], ["Ga", 0.7878, 0.4565, 0.6939], ["Ga", 0.3761, 0.6229, 0.6583], ["Ga", 0.2048, 0.0422, 0.821], ["O", 0.2066, 0.8253, 0.6033], ["Ga", 0.4862, 0.028, 0.8185], ["Ga", 0.2589, 0.9585, 0.8867], ["Ga", 0.7758, 0.302, 0.7815], ["O", 0.5217, 0.4858, 0.6031], ["O", 0.3466, 0.8321, 0.9252], ["N", 0.9302, 0.5618, 0.9144], ["Ga", 0.5541, 0.1325, 0.7057], ["O", 0.6265, 0.31, 0.6032], ["O", 0.5092, 0.5046, 0.9648], ["Ga", 0.8549, 0.0324, 0.6217], ["O", 0.819, 0.648, 0.6088], ["Ga", 0.5758, 0.2335, 0.8964], ["Ga", 0.8399, 0.9984, 0.9443], ["Ga", 0.3208, 0.6715, 0.8205], ["Ga", 0.6958, 0.1925, 0.6192], ["O", 0.0593, 0.3824, 0.9175], ["Ga", 0.1581, 0.0886, 0.9358], ["O", 0.2267, 0.4487, 0.65], ["O", 0.7913, 0.0301, 0.6907], ["N", 0.1168, 0.9275, 0.9133], ["O", 0.9049, 0.0114, 0.9097], ["N", 0.6818, 0.8617, 0.6083], ["Ga", 0.0998, 0.5036, 0.7017], ["O", 0.3351, 0.4247, 0.7044], ["Si", 0.503, 0.3426, 0.616], ["O", 0.1842, 0.3633, 0.9659], ["O", 0.6433, 0.4809, 0.7993], ["O", 0.9871, 0.7392, 0.8164], ["N", 0.2837, 0.6512, 0.6929], ["Ga", 0.5969, 0.5995, 0.8201], ["O", 0.8322, 0.171, 0.6001], ["O", 0.7522, 0.7656, 0.8236], ["Ga", 0.3484, 0.3746, 0.8364], ["O", 0.9636, 0.5566, 0.7103], ["O", 0.8494, 0.8623, 0.6518], ["Ga", 0.6494, 0.654, 0.9415], ["N", 0.5235, 0.0151, 0.9612], ["O", 0.4042, 0.0911, 0.9068], ["O", 0.2288, 0.2598, 0.9175], ["N", 0.5741, 0.6652, 0.6568], ["O", 0.3052, 0.2261, 0.8154], ["O", 0.6957, 0.338, 0.9627], ["O", 0.9651, 0.1878, 0.6441], ["O", 0.6821, 0.356, 0.7569], ["O", 0.5351, 0.1747, 0.8425], ["Ga", 0.8218, 0.0783, 0.7271], ["O", 0.5282, 0.3584, 0.6478], ["Ga", 0.1238, 0.7429, 0.9227], ["Ga", 0.6878, 0.1749, 0.9468], ["O", 0.9035, 0.2578, 0.7695], ["O", 0.7601, 0.6984, 0.9101], ["Ga", 0.2846, 0.8179, 0.6774], ["O", 0.3036, 0.9721, 0.7952], ["O", 0.024, 0.3356, 0.6851], ["O", 0.5513, 0.4577, 0.8459], ["O", 0.4585, 0.5621, 0.9191], ["Si", 0.2326, 0.7041, 0.6152], ["Ga", 0.8885, 0.5386, 0.6316], ["Ga", 0.8015, 0.5824, 0.8882], ["N", 0.2859, 0.3854, 0.8701], ["O", 0.4251, 0.0072, 0.6812], ["O", 0.1877, 0.7607, 0.8861], ["O", 0.7333, 0.9271, 0.7517], ["Ga", 0.4115, 0.4041, 0.8973], ["O", 0.3589, 0.6587, 0.9643], ["O", 0.6214, 0.4625, 0.7023], ["Ga", 0.3499, 0.4965, 0.9497], ["Ga", 0.7192, 0.8369, 0.6815], ["Ga", 0.3532, 0.9873, 0.9446], ["O", 0.1818, 0.3408, 0.7716], ["O", 0.407, 0.1803, 0.7103], ["O", 0.4317, 0.6304, 0.754]]}, "structure_after_r2scan": {"lattice_angstrom": [[9.567, 5.524, 0.0], [-9.567, 5.524, 0.0], [0.0, 0.0, 49.429]], "sites_fractional": [["Ga", 0.0086, 0.5101, 0.5708], ["Ga", 0.1694, 0.8362, 0.5676], ["Ga", 0.0007, 0.0043, 0.5688], ["Ga", 0.1656, 0.3345, 0.5683], ["Ga", 0.3344, 0.6678, 0.5633], ["Ga", 0.3333, 0.1715, 0.5669], ["Ga", 0.5006, 0.5035, 0.5666], ["Ga", 0.6657, 0.8414, 0.5695], ["Ga", 0.5005, 0.0044, 0.5668], ["Ga", 0.6634, 0.3345, 0.5655], ["Ga", 0.8301, 0.6678, 0.5708], ["Ga", 0.835, 0.171, 0.5648], ["N", 0.1651, 0.6692, 0.5533], ["N", 0.3335, 0.0055, 0.5548], ["N", 0.1664, 0.1684, 0.5547], ["N", 0.3328, 0.4977, 0.554], ["N", 0.5023, 0.839, 0.5538], ["N", 0.4991, 0.336, 0.5534], ["N", 0.6683, 0.6732, 0.5558], ["N", 0.835, 0.0019, 0.5544], ["N", 0.6666, 0.1709, 0.5533], ["N", 0.8362, 0.5036, 0.5571], ["N", 0.9986, 0.8342, 0.5568], ["N", 0.0035, 0.3429, 0.5551], ["Ga", 0.1651, 0.6664, 0.5146], ["Ga", 0.3333, 0.0007, 0.5152], ["Ga", 0.1663, 0.1667, 0.5153], ["Ga", 0.333, 0.4985, 0.5147], ["Ga", 0.5017, 0.8349, 0.5147], ["Ga", 0.4994, 0.3334, 0.5144], ["Ga", 0.6677, 0.6684, 0.5159], ["Ga", 0.8335, 0.9993, 0.5152], ["Ga", 0.6664, 0.167, 0.5144], ["Ga", 0.8351, 0.5014, 0.5161], ["Ga", 0.9994, 0.8333, 0.5162], ["Ga", 0.0014, 0.3361, 0.5155], ["N", 0.0, 0.5, 0.5021], ["N", 0.1667, 0.8333, 0.5021], ["N", 0.0, 0.0, 0.5021], ["N", 0.1667, 0.3333, 0.5021], ["N", 0.3333, 0.6667, 0.5021], ["N", 0.3333, 0.1667, 0.5021], ["N", 0.5, 0.5, 0.5021], ["N", 0.6667, 0.8333, 0.5021], ["N", 0.5, 0.0, 0.5021], ["N", 0.6667, 0.3333, 0.5021], ["N", 0.8333, 0.6667, 0.5021], ["N", 0.8333, 0.1667, 0.5021], ["Ga", 0.0, 0.5, 0.4625], ["Ga", 0.1667, 0.8333, 0.4625], ["Ga", 0.0, 0.0, 0.4625], ["Ga", 0.1667, 0.3333, 0.4625], ["Ga", 0.3333, 0.6667, 0.4625], ["Ga", 0.3333, 0.1667, 0.4625], ["Ga", 0.5, 0.5, 0.4625], ["Ga", 0.6667, 0.8333, 0.4625], ["Ga", 0.5, 0.0, 0.4625], ["Ga", 0.6667, 0.3333, 0.4625], ["Ga", 0.8333, 0.6667, 0.4625], ["Ga", 0.8333, 0.1667, 0.4625], ["N", 0.1667, 0.6667, 0.4496], ["N", 0.3333, 1.0, 0.4496], ["N", 0.1667, 0.1667, 0.4496], ["N", 0.3333, 0.5, 0.4496], ["N", 0.5, 0.8333, 0.4496], ["N", 0.5, 0.3333, 0.4496], ["N", 0.6667, 0.6667, 0.4496], ["N", 0.8333, 1.0, 0.4496], ["N", 0.6667, 0.1667, 0.4496], ["N", 0.8333, 0.5, 0.4496], ["N", 0.0, 0.8333, 0.4496], ["N", 1.0, 0.3333, 0.4496], ["Ga", 0.1667, 0.6667, 0.41], ["Ga", 0.3333, 1.0, 0.41], ["Ga", 0.1667, 0.1667, 0.41], ["Ga", 0.3333, 0.5, 0.41], ["Ga", 0.5, 0.8333, 0.41], ["Ga", 0.5, 0.3333, 0.41], ["Ga", 0.6667, 0.6667, 0.41], ["Ga", 0.8333, 1.0, 0.41], ["Ga", 0.6667, 0.1667, 0.41], ["Ga", 0.8333, 0.5, 0.41], ["Ga", 0.0, 0.8333, 0.41], ["Ga", 1.0, 0.3333, 0.41], ["N", 0.0, 0.5, 0.3971], ["N", 0.1667, 0.8333, 0.3971], ["N", 0.0, 0.0, 0.3971], ["N", 0.1667, 0.3333, 0.3971], ["N", 0.3333, 0.6667, 0.3971], ["N", 0.3333, 0.1667, 0.3971], ["N", 0.5, 0.5, 0.3971], ["N", 0.6667, 0.8333, 0.3971], ["N", 0.5, 0.0, 0.3971], ["N", 0.6667, 0.3333, 0.3971], ["N", 0.8333, 0.6667, 0.3971], ["N", 0.8333, 0.1667, 0.3971], ["Ga", 0.0, 0.5, 0.3575], ["Ga", 0.1667, 0.8333, 0.3575], ["Ga", 0.0, 0.0, 0.3575], ["Ga", 0.1667, 0.3333, 0.3575], ["Ga", 0.3333, 0.6667, 0.3575], ["Ga", 0.3333, 0.1667, 0.3575], ["Ga", 0.5, 0.5, 0.3575], ["Ga", 0.6667, 0.8333, 0.3575], ["Ga", 0.5, 0.0, 0.3575], ["Ga", 0.6667, 0.3333, 0.3575], ["Ga", 0.8333, 0.6667, 0.3575], ["Ga", 0.8333, 0.1667, 0.3575], ["N", 0.1667, 0.6667, 0.3445], ["N", 0.3333, 1.0, 0.3445], ["N", 0.1667, 0.1667, 0.3445], ["N", 0.3333, 0.5, 0.3445], ["N", 0.5, 0.8333, 0.3445], ["N", 0.5, 0.3333, 0.3445], ["N", 0.6667, 0.6667, 0.3445], ["N", 0.8333, 1.0, 0.3445], ["N", 0.6667, 0.1667, 0.3445], ["N", 0.8333, 0.5, 0.3445], ["N", 0.0, 0.8333, 0.3445], ["N", 1.0, 0.3333, 0.3445], ["H", 0.3333, 1.0, 0.3239], ["H", 0.1667, 0.1667, 0.3239], ["H", 0.3333, 0.5, 0.3239], ["H", 0.5, 0.8333, 0.3239], ["H", 0.6667, 0.6667, 0.3239], ["H", 0.6667, 0.1667, 0.3239], ["H", 0.8333, 0.5, 0.3239], ["H", 0.0, 0.8333, 0.3239], ["H", 1.0, 0.3333, 0.3239], ["Ga", 0.9975, 0.4961, 0.0023], ["Ga", 0.1642, 0.825, 0.9963], ["Ga", 0.0003, 0.9991, 0.9989], ["Ga", 0.1693, 0.3332, 0.0031], ["Ga", 0.3341, 0.6641, 0.0014], ["Ga", 0.328, 0.1549, 0.9971], ["Ga", 0.5019, 0.4965, 0.0023], ["Ga", 0.6631, 0.8287, 0.9975], ["Ga", 0.5018, 0.0005, 0.0006], ["Ga", 0.6654, 0.3289, 0.0012], ["Ga", 0.8285, 0.6638, 0.0003], ["Ga", 0.8309, 0.1599, 0.9998], ["N", 0.1659, 0.6637, 0.0127], ["N", 0.3286, 0.9918, 0.0121], ["N", 0.168, 0.1637, 0.0124], ["N", 0.3355, 0.4987, 0.0146], ["N", 0.5014, 0.8322, 0.0131], ["N", 0.4945, 0.3233, 0.0123], ["N", 0.6659, 0.6673, 0.0135], ["N", 0.8311, 0.9934, 0.0123], ["N", 0.6691, 0.1653, 0.014], ["N", 0.831, 0.4988, 0.0138], ["N", 0.0006, 0.8307, 0.011], ["N", 0.998, 0.3278, 0.0137], ["Ga", 0.1671, 0.6677, 0.0523], ["Ga", 0.3322, 0.9986, 0.0516], ["Ga", 0.1674, 0.1655, 0.0522], ["Ga", 0.3339, 0.5005, 0.0534], ["Ga", 0.5013, 0.8337, 0.0523], ["Ga", 0.4985, 0.3308, 0.0521], ["Ga", 0.6671, 0.6681, 0.0526], ["Ga", 0.8326, 0.9986, 0.0518], ["Ga", 0.6672, 0.1664, 0.0528], ["Ga", 0.8327, 0.5001, 0.0529], ["Ga", 0.0009, 0.8332, 0.0514], ["Ga", 0.999, 0.3321, 0.0529], ["N", 0.0, 0.5, 0.0655], ["N", 0.1667, 0.8333, 0.0655], ["N", 0.0, 0.0, 0.0655], ["N", 0.1667, 0.3333, 0.0655], ["N", 0.3333, 0.6667, 0.0655], ["N", 0.3333, 0.1667, 0.0655], ["N", 0.5, 0.5, 0.0655], ["N", 0.6667, 0.8333, 0.0655], ["N", 0.5, 0.0, 0.0655], ["N", 0.6667, 0.3333, 0.0655], ["N", 0.8333, 0.6667, 0.0655], ["N", 0.8333, 0.1667, 0.0655], ["Ga", 0.0, 0.5, 0.1051], ["Ga", 0.1667, 0.8333, 0.1051], ["Ga", 0.0, 0.0, 0.1051], ["Ga", 0.1667, 0.3333, 0.1051], ["Ga", 0.3333, 0.6667, 0.1051], ["Ga", 0.3333, 0.1667, 0.1051], ["Ga", 0.5, 0.5, 0.1051], ["Ga", 0.6667, 0.8333, 0.1051], ["Ga", 0.5, 0.0, 0.1051], ["Ga", 0.6667, 0.3333, 0.1051], ["Ga", 0.8333, 0.6667, 0.1051], ["Ga", 0.8333, 0.1667, 0.1051], ["N", 0.1667, 0.6667, 0.118], ["N", 0.3333, 1.0, 0.118], ["N", 0.1667, 0.1667, 0.118], ["N", 0.3333, 0.5, 0.118], ["N", 0.5, 0.8333, 0.118], ["N", 0.5, 0.3333, 0.118], ["N", 0.6667, 0.6667, 0.118], ["N", 0.8333, 1.0, 0.118], ["N", 0.6667, 0.1667, 0.118], ["N", 0.8333, 0.5, 0.118], ["N", 0.0, 0.8333, 0.118], ["N", 1.0, 0.3333, 0.118], ["Ga", 0.1667, 0.6667, 0.1576], ["Ga", 0.3333, 1.0, 0.1576], ["Ga", 0.1667, 0.1667, 0.1576], ["Ga", 0.3333, 0.5, 0.1576], ["Ga", 0.5, 0.8333, 0.1576], ["Ga", 0.5, 0.3333, 0.1576], ["Ga", 0.6667, 0.6667, 0.1576], ["Ga", 0.8333, 1.0, 0.1576], ["Ga", 0.6667, 0.1667, 0.1576], ["Ga", 0.8333, 0.5, 0.1576], ["Ga", 0.0, 0.8333, 0.1576], ["Ga", 1.0, 0.3333, 0.1576], ["N", 0.0, 0.5, 0.1706], ["N", 0.1667, 0.8333, 0.1706], ["N", 0.0, 0.0, 0.1706], ["N", 0.1667, 0.3333, 0.1706], ["N", 0.3333, 0.6667, 0.1706], ["N", 0.3333, 0.1667, 0.1706], ["N", 0.5, 0.5, 0.1706], ["N", 0.6667, 0.8333, 0.1706], ["N", 0.5, 0.0, 0.1706], ["N", 0.6667, 0.3333, 0.1706], ["N", 0.8333, 0.6667, 0.1706], ["N", 0.8333, 0.1667, 0.1706], ["Ga", 0.0, 0.5, 0.2102], ["Ga", 0.1667, 0.8333, 0.2102], ["Ga", 0.0, 0.0, 0.2102], ["Ga", 0.1667, 0.3333, 0.2102], ["Ga", 0.3333, 0.6667, 0.2102], ["Ga", 0.3333, 0.1667, 0.2102], ["Ga", 0.5, 0.5, 0.2102], ["Ga", 0.6667, 0.8333, 0.2102], ["Ga", 0.5, 0.0, 0.2102], ["Ga", 0.6667, 0.3333, 0.2102], ["Ga", 0.8333, 0.6667, 0.2102], ["Ga", 0.8333, 0.1667, 0.2102], ["N", 0.1667, 0.6667, 0.2231], ["N", 0.3333, 1.0, 0.2231], ["N", 0.1667, 0.1667, 0.2231], ["N", 0.3333, 0.5, 0.2231], ["N", 0.5, 0.8333, 0.2231], ["N", 0.5, 0.3333, 0.2231], ["N", 0.6667, 0.6667, 0.2231], ["N", 0.8333, 1.0, 0.2231], ["N", 0.6667, 0.1667, 0.2231], ["N", 0.8333, 0.5, 0.2231], ["N", 0.0, 0.8333, 0.2231], ["N", 1.0, 0.3333, 0.2231], ["H", 0.3333, 1.0, 0.2438], ["H", 0.1667, 0.1667, 0.2438], ["H", 0.3333, 0.5, 0.2438], ["H", 0.5, 0.8333, 0.2438], ["H", 0.6667, 0.6667, 0.2438], ["H", 0.6667, 0.1667, 0.2438], ["H", 0.8333, 0.5, 0.2438], ["H", 0.0, 0.8333, 0.2438], ["H", 1.0, 0.3333, 0.2438], ["O", 0.7725, 0.426, 0.8648], ["Ga", 0.6, 0.5186, 0.6675], ["Ga", 0.9062, 0.8542, 0.8978], ["Ga", 0.5235, 0.8938, 0.6269], ["Ga", 0.3743, 0.6196, 0.7198], ["O", 0.8169, 0.7953, 0.7051], ["O", 0.7079, 0.2607, 0.6895], ["Ga", 0.8175, 0.1832, 0.6721], ["O", 0.1138, 0.7789, 0.7546], ["Ga", 0.9142, 0.4042, 0.845], ["O", 0.4242, 0.8372, 0.8293], ["O", 0.5604, 0.7372, 0.7104], ["Ga", 0.6952, 0.7196, 0.6271], ["Ga", 0.873, 0.3589, 0.9006], ["O", 0.1717, 0.81, 0.9583], ["N", 0.0801, 0.5786, 0.8376], ["Si", 0.2489, 0.835, 0.7748], ["O", 0.7939, 0.632, 0.9633], ["Ga", 0.4898, 0.8325, 0.9465], ["O", 0.7728, 0.3429, 0.8183], ["Ga", 0.6248, 0.3499, 0.8372], ["O", 0.2947, 0.1027, 0.9602], ["Ga", 0.3298, 0.4691, 0.7765], ["N", 0.3364, 0.7691, 0.6438], ["Ga", 0.8216, 0.4906, 0.9497], ["O", 0.7023, 0.6191, 0.754], ["N", 0.3733, 0.531, 0.8139], ["N", 0.8102, 0.5835, 0.6644], ["N", 0.8375, 0.1609, 0.9604], ["O", 0.1407, 0.3106, 0.6051], ["Ga", 0.1662, 0.3073, 0.6782], ["Ga", 0.0036, 0.3312, 0.9523], ["Si", 0.022, 0.3044, 0.7549], ["O", 0.5587, 0.3824, 0.8971], ["O", 0.6304, 0.0904, 0.7325], ["O", 0.8334, 0.3489, 0.6381], ["N", 0.8949, 0.735, 0.8667], ["O", 0.0063, 0.0251, 0.6065], ["Ga", 0.0146, 0.6126, 0.8045], ["N", 0.2008, 0.1735, 0.6624], ["Ga", 0.1628, 0.1734, 0.6255], ["O", 0.0758, 0.4627, 0.7401], ["O", 0.3855, 0.8782, 0.757], ["N", 0.6612, 0.8268, 0.9569], ["Ga", 0.0035, 0.5933, 0.7472], ["O", 0.2052, 0.9175, 0.8519], ["O", 0.6639, 0.0552, 0.6466], ["Ga", 0.5697, 0.9768, 0.7636], ["Si", 0.612, 0.4626, 0.7665], ["O", 0.9859, 0.1849, 0.7319], ["Ga", 0.033, 0.3662, 0.628], ["O", 0.5951, 0.0929, 0.7927], ["O", 0.522, 0.0262, 0.6036], ["Ga", 0.9317, 0.7792, 0.6784], ["Ga", 0.6907, 0.7548, 0.7367], ["Ga", 0.2556, 0.0588, 0.6813], ["O", 0.9456, 0.3041, 0.8703], ["O", 0.9759, 0.4773, 0.9651], ["N", 0.6982, 0.2107, 0.91], ["O", 0.2034, 0.6866, 0.7913], ["O", 0.3266, 0.6632, 0.5995], ["Ga", 0.424, 0.3512, 0.7195], ["O", 0.9915, 0.9609, 0.8304], ["O", 0.9977, 0.0181, 0.9616], ["Si", 0.8817, 0.7946, 0.8339], ["O", 0.9083, 0.5041, 0.777], ["O", 0.4448, 0.3976, 0.7563], ["Ga", 0.0639, 0.7194, 0.8588], ["N", 0.1254, 0.8629, 0.6788], ["N", 0.049, 0.5478, 0.6129], ["Ga", 0.1023, 0.2994, 0.89], ["O", 0.3401, 0.2084, 0.6056], ["Ga", 0.7685, 0.4493, 0.6941], ["Ga", 0.3563, 0.6165, 0.6595], ["Ga", 0.1758, 0.0183, 0.8236], ["O", 0.1988, 0.8254, 0.6036], ["Ga", 0.4627, 0.0131, 0.8217], ["Ga", 0.2368, 0.936, 0.889], ["Ga", 0.7495, 0.2968, 0.7816], ["O", 0.5142, 0.4845, 0.6034], ["O", 0.3808, 0.8497, 0.9213], ["N", 0.8957, 0.542, 0.9149], ["Ga", 0.5339, 0.1277, 0.7061], ["O", 0.6186, 0.3085, 0.6034], ["O", 0.4995, 0.5036, 0.9655], ["Ga", 0.8461, 0.0203, 0.624], ["O", 0.8082, 0.6465, 0.609], ["Ga", 0.5517, 0.207, 0.8911], ["Ga", 0.8324, 0.9955, 0.9442], ["Ga", 0.2934, 0.6567, 0.8223], ["Ga", 0.6875, 0.1888, 0.6199], ["O", 0.0366, 0.3698, 0.9168], ["Ga", 0.1469, 0.0763, 0.9359], ["O", 0.2047, 0.4443, 0.6508], ["O", 0.7678, 0.0207, 0.6928], ["N", 0.0876, 0.91, 0.9141], ["O", 0.8852, 0.0016, 0.909], ["N", 0.6697, 0.8584, 0.6085], ["Ga", 0.0787, 0.4971, 0.7026], ["O", 0.3131, 0.4189, 0.7048], ["Si", 0.4949, 0.3402, 0.6161], ["O", 0.1753, 0.3657, 0.9657], ["O", 0.6143, 0.4719, 0.7991], ["O", 0.9494, 0.725, 0.8144], ["N", 0.2624, 0.6452, 0.6937], ["Ga", 0.5699, 0.5863, 0.8207], ["O", 0.8262, 0.1696, 0.6013], ["O", 0.7223, 0.7517, 0.8268], ["Ga", 0.3235, 0.3582, 0.8372], ["O", 0.9416, 0.5502, 0.7113], ["O", 0.8299, 0.8629, 0.6517], ["Ga", 0.6397, 0.6493, 0.9427], ["N", 0.5154, 0.0092, 0.9627], ["O", 0.3793, 0.0834, 0.9065], ["O", 0.2091, 0.2441, 0.9176], ["N", 0.5563, 0.6592, 0.6574], ["O", 0.2861, 0.2023, 0.8192], ["O", 0.6788, 0.3254, 0.9638], ["O", 0.9486, 0.1812, 0.6456], ["O", 0.6546, 0.3484, 0.7571], ["O", 0.5198, 0.1602, 0.8488], ["Ga", 0.7962, 0.0722, 0.7294], ["O", 0.5154, 0.3538, 0.648], ["Ga", 0.0697, 0.7256, 0.9242], ["Ga", 0.6721, 0.1651, 0.9464], ["O", 0.8678, 0.2409, 0.7684], ["O", 0.7389, 0.6877, 0.9107], ["Ga", 0.2668, 0.8128, 0.6781], ["O", 0.2761, 0.9552, 0.7982], ["O", 0.0035, 0.3279, 0.6865], ["O", 0.5272, 0.4423, 0.8461], ["O", 0.4434, 0.5476, 0.919], ["Si", 0.2222, 0.7024, 0.6155], ["Ga", 0.8755, 0.5382, 0.6316], ["Ga", 0.7601, 0.5554, 0.8895], ["N", 0.2651, 0.3743, 0.8709], ["O", 0.4064, 0.0015, 0.6816], ["O", 0.1595, 0.7376, 0.8909], ["O", 0.7054, 0.918, 0.7531], ["Ga", 0.3898, 0.3859, 0.8981], ["O", 0.3569, 0.6627, 0.9643], ["O", 0.6019, 0.4549, 0.7024], ["Ga", 0.3412, 0.499, 0.9498], ["Ga", 0.6988, 0.83, 0.6821], ["Ga", 0.3509, 0.9753, 0.9427], ["O", 0.1488, 0.3321, 0.7744], ["O", 0.387, 0.175, 0.7107], ["O", 0.3994, 0.6213, 0.7551]]}, "definitions": "The barrier for holes is the channel's valence edge less the insulator's, and that for electrons is the insulator's conduction edge less the channel's. By our own rule, the glass's valence edge passes over one filled level for every 20 anions, which in oxides usually puts it 0.2 to 0.7 eV under the highest, and with nitrogen can put it further. Its conduction edge passes over up to as many empty levels that are spread over fewer than ten atoms.", "notes_on_the_results": {"known_limit": "Against 12 measured cases on GaN and SiC, ten of this method's conduction edges were within about 0.8 eV, as often high as low. MgO's was about 3 eV too low, and that of an oxide of Al and Ti 1.5 eV too high. So a change in the barrier for electrons between insulators was no better than predicting none. "}, "run_times": ["r²SCAN and HSE06 on the channel's crystal (4 atoms): 11 s on 16 vCPUs (Intel Xeon).", "melt, quench and vibrations of the glass with PET-MAD, 6 runs (125 atoms): 1,609 to 3,774 s each on 4 vCPUs (AMD EPYC, Intel Xeon).", "r²SCAN relaxation of the glass in the DFT code, 6 runs (125 atoms): 182 to 498 s each on 16 vCPUs (AMD EPYC, Intel Xeon).", "levels of the glass in the DFT code, once with HSE06 and twice with dielectric-dependent PBE0, 6 runs (125 atoms): 555 to 906 s each on 16 vCPUs (AMD EPYC, Intel Xeon).", "melt and quench of the insulator on the channel with PET-MAD, 10 runs (316 atoms): 1,056 to 1,974 s each on 16 vCPUs (AMD EPYC, Intel Xeon).", "r²SCAN relaxation of the stack in the DFT code, 10 runs (406 atoms): 410 to 877 s each on 16 vCPUs (AMD EPYC, Intel Xeon)."]}